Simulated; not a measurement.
{"series": "Ions by the loss of F from SiFBrₙ, in the gas", "what_changes": "the number of Br ligands, n", "about": "These values are gathered from the members' own records, and the series may have further members that aren't given here. A pair of members is compared in the methods that have both. The methods disagree on it if two put it in opposite orders, each by more than any stated margin, and it's otherwise too close to tell if one is within that margin. Signs are counted likewise. A percentage is null where the mean size is within the margin. Agreement between methods doesn't show that they're right.", "quantities": [{"quantity": "the threshold at 0 K of dissociative attachment, with the electron on what is lost, in eV", "methods_and_checks": ["A threshold is the least energy that an electron has to bring for the parts at rest, with no barrier or resonance calculated, and a negative one means that the step gives out energy. Single points in PySCF, in a triple-zeta basis with diffuse functions (quadruple zeta for CCSD(T)), on ωB97X-D3(BJ) structures, with a shared spin–orbit shift and, unless the value is vertical, zero-point energy. A member may never have been made. Each ion has the lowest form that any start reached. Other isomers weren't searched for, and may lie lower. Thresholds of attachment aren't checked against measurements."], "members": [{"member": "e⁻ + SiF → Si + F⁻", "ωB97M-V": 2.8, "PBE0-D3(BJ)": 2.72, "r²SCAN-D4": 2.75, "B2GP-PLYP-D3(BJ)": 2.68, "CCSD(T)": 2.7}, {"member": "e⁻ + SiFBr → SiBr + F⁻", "ωB97M-V": 3.0, "PBE0-D3(BJ)": 2.83, "r²SCAN-D4": 2.88, "B2GP-PLYP-D3(BJ)": 2.84, "CCSD(T)": 2.91}, {"member": "e⁻ + SiFBr2 → SiBr2 + F⁻", "ωB97M-V": 1.17, "PBE0-D3(BJ)": 1.41, "r²SCAN-D4": 1.59, "B2GP-PLYP-D3(BJ)": 1.29, "CCSD(T)": 1.29}, {"member": "e⁻ + SiFBr3 → SiBr3 + F⁻", "ωB97M-V": 3.09, "PBE0-D3(BJ)": 2.9, "r²SCAN-D4": 2.93, "B2GP-PLYP-D3(BJ)": 2.96, "CCSD(T)": 3.11}], "agreement": {"margin": 0.05, "all methods": {"on_each_member's_sign": {"agree": 4, "disagree": 0}, "on_each_pair's_order": {"agree": 5, "disagree": 0, "too_close_to_tell": 1}}, "PBE0-D3(BJ) against ωB97M-V": {"on_each_member's_sign": {"agree": 4, "disagree": 0}, "on_each_pair's_order": {"agree": 6, "disagree": 0}, "mean_difference": -0.05, "mean_absolute_difference_as_percent_of_the_mean_size": 6.8, "mean_absolute_difference_in_changes_between_members_as_percent_of_their_mean_size": 23.2}, "r²SCAN-D4 against ωB97M-V": {"on_each_member's_sign": {"agree": 4, "disagree": 0}, "on_each_pair's_order": {"agree": 5, "disagree": 0, "too_close_to_tell": 1}, "mean_difference": 0.0225, "mean_absolute_difference_as_percent_of_the_mean_size": 7.5, "mean_absolute_difference_in_changes_between_members_as_percent_of_their_mean_size": 30.4}, "B2GP-PLYP-D3(BJ) against ωB97M-V": {"on_each_member's_sign": {"agree": 4, "disagree": 0}, "on_each_pair's_order": {"agree": 6, "disagree": 0}, "mean_difference": -0.0725, "mean_absolute_difference_as_percent_of_the_mean_size": 5.3, "mean_absolute_difference_in_changes_between_members_as_percent_of_their_mean_size": 14.3}, "CCSD(T) against ωB97M-V": {"on_each_member's_sign": {"agree": 4, "disagree": 0}, "on_each_pair's_order": {"agree": 6, "disagree": 0}, "mean_difference": -0.0125, "mean_absolute_difference_as_percent_of_the_mean_size": 3.3, "mean_absolute_difference_in_changes_between_members_as_percent_of_their_mean_size": 12.9}}}, {"quantity": "the threshold at 0 K of dissociative ionisation, in eV", "methods_and_checks": ["A threshold is the least energy that an electron has to bring for the parts at rest, with no barrier or resonance calculated, and a negative one means that the step gives out energy. Single points in PySCF, in a triple-zeta basis with diffuse functions (quadruple zeta for CCSD(T)), on ωB97X-D3(BJ) structures, with a shared spin–orbit shift and, unless the value is vertical, zero-point energy. A member may never have been made. Each ion has the lowest form that any start reached. Other isomers weren't searched for, and may lie lower. The check that follows covers only the members that are marked as within it. On 16 measured thresholds of dissociative ionisation (of halomethanes, three hydrides and three carbonyls), ωB97M-V is off by a mean of 0.25 eV (2.1%), which passes the limit of 3% that was set beforehand, as do its trends."], "members": [{"member": "e⁻ + SiF → Si⁺ + F + 2 e⁻", "ωB97M-V": 14.03, "PBE0-D3(BJ)": 14.14, "r²SCAN-D4": 14.33, "B2GP-PLYP-D3(BJ)": 14.03, "CCSD(T)": 14.16}, {"member": "e⁻ + SiFBr → SiBr⁺ + F + 2 e⁻", "ωB97M-V": 13.44, "PBE0-D3(BJ)": 13.45, "r²SCAN-D4": 13.6, "B2GP-PLYP-D3(BJ)": 13.43, "CCSD(T)": 13.52}, {"member": "e⁻ + SiFBr2 → SiBr2⁺ + F + 2 e⁻", "ωB97M-V": 13.78, "PBE0-D3(BJ)": 13.74, "r²SCAN-D4": 13.87, "B2GP-PLYP-D3(BJ)": 13.79, "CCSD(T)": 13.89}, {"member": "e⁻ + SiFBr3 → SiBr3⁺ + F + 2 e⁻", "ωB97M-V": 13.96, "PBE0-D3(BJ)": 13.8, "r²SCAN-D4": 13.93, "B2GP-PLYP-D3(BJ)": 13.88, "CCSD(T)": 14.03}], "agreement": {"margin": 0.05, "all methods": {"on_each_member's_sign": {"agree": 4, "disagree": 0}, "on_each_pair's_order": {"agree": 6, "disagree": 0}}, "PBE0-D3(BJ) against ωB97M-V": {"on_each_member's_sign": {"agree": 4, "disagree": 0}, "on_each_pair's_order": {"agree": 6, "disagree": 0}, "mean_difference": -0.02, "mean_absolute_difference_as_percent_of_the_mean_size": 0.6, "mean_absolute_difference_in_changes_between_members_as_percent_of_their_mean_size": 44.1}, "r²SCAN-D4 against ωB97M-V": {"on_each_member's_sign": {"agree": 4, "disagree": 0}, "on_each_pair's_order": {"agree": 6, "disagree": 0}, "mean_difference": 0.13, "mean_absolute_difference_as_percent_of_the_mean_size": 1.1, "mean_absolute_difference_in_changes_between_members_as_percent_of_their_mean_size": 54.4}, "B2GP-PLYP-D3(BJ) against ωB97M-V": {"on_each_member's_sign": {"agree": 4, "disagree": 0}, "on_each_pair's_order": {"agree": 6, "disagree": 0}, "mean_difference": -0.02, "mean_absolute_difference_as_percent_of_the_mean_size": 0.2, "mean_absolute_difference_in_changes_between_members_as_percent_of_their_mean_size": 14.4}, "CCSD(T) against ωB97M-V": {"on_each_member's_sign": {"agree": 4, "disagree": 0}, "on_each_pair's_order": {"agree": 6, "disagree": 0}, "mean_difference": 0.0975, "mean_absolute_difference_as_percent_of_the_mean_size": 0.7, "mean_absolute_difference_in_changes_between_members_as_percent_of_their_mean_size": 10.8}}}, {"quantity": "the threshold at 0 K of dissociative attachment, with the electron on what remains, in eV", "methods_and_checks": ["A threshold is the least energy that an electron has to bring for the parts at rest, with no barrier or resonance calculated, and a negative one means that the step gives out energy. Single points in PySCF, in a triple-zeta basis with diffuse functions (quadruple zeta for CCSD(T)), on ωB97X-D3(BJ) structures, with a shared spin–orbit shift and, unless the value is vertical, zero-point energy. A member may never have been made. Each ion has the lowest form that any start reached. Other isomers weren't searched for, and may lie lower. Thresholds of attachment aren't checked against measurements."], "members": [{"member": "e⁻ + SiF → Si⁻ + F", "ωB97M-V": 4.85, "PBE0-D3(BJ)": 4.5, "r²SCAN-D4": 4.52, "B2GP-PLYP-D3(BJ)": 4.78, "CCSD(T)": 4.64}, {"member": "e⁻ + SiFBr → SiBr⁻ + F", "ωB97M-V": 5.1, "PBE0-D3(BJ)": 4.64, "r²SCAN-D4": 4.7, "B2GP-PLYP-D3(BJ)": 4.91, "CCSD(T)": 4.9}, {"member": "e⁻ + SiFBr2 → SiBr2⁻ + F", "ωB97M-V": 3.16, "PBE0-D3(BJ)": 3.08, "r²SCAN-D4": 3.29, "B2GP-PLYP-D3(BJ)": 3.21, "CCSD(T)": 3.18}, {"member": "e⁻ + SiFBr3 → SiBr3⁻ + F", "ωB97M-V": 3.22, "PBE0-D3(BJ)": 3.13, "r²SCAN-D4": 3.32, "B2GP-PLYP-D3(BJ)": 3.27, "CCSD(T)": 3.33}], "agreement": {"margin": 0.05, "all methods": {"on_each_member's_sign": {"agree": 4, "disagree": 0}, "on_each_pair's_order": {"agree": 5, "disagree": 0, "too_close_to_tell": 1}}, "PBE0-D3(BJ) against ωB97M-V": {"on_each_member's_sign": {"agree": 4, "disagree": 0}, "on_each_pair's_order": {"agree": 5, "disagree": 0, "too_close_to_tell": 1}, "mean_difference": -0.245, "mean_absolute_difference_as_percent_of_the_mean_size": 6.0, "mean_absolute_difference_in_changes_between_members_as_percent_of_their_mean_size": 18.8}, "r²SCAN-D4 against ωB97M-V": {"on_each_member's_sign": {"agree": 4, "disagree": 0}, "on_each_pair's_order": {"agree": 5, "disagree": 0, "too_close_to_tell": 1}, "mean_difference": -0.125, "mean_absolute_difference_as_percent_of_the_mean_size": 5.9, "mean_absolute_difference_in_changes_between_members_as_percent_of_their_mean_size": 27.1}, "B2GP-PLYP-D3(BJ) against ωB97M-V": {"on_each_member's_sign": {"agree": 4, "disagree": 0}, "on_each_pair's_order": {"agree": 6, "disagree": 0}, "mean_difference": -0.04, "mean_absolute_difference_as_percent_of_the_mean_size": 2.2, "mean_absolute_difference_in_changes_between_members_as_percent_of_their_mean_size": 11.3}, "CCSD(T) against ωB97M-V": {"on_each_member's_sign": {"agree": 4, "disagree": 0}, "on_each_pair's_order": {"agree": 6, "disagree": 0}, "mean_difference": -0.07, "mean_absolute_difference_as_percent_of_the_mean_size": 3.3, "mean_absolute_difference_in_changes_between_members_as_percent_of_their_mean_size": 15.8}}}]}